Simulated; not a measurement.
{"formula": "OsSe2", "space_group": "Pa-3", "property": "relaxed structure and ground state", "method": {"name": "revPBE+D3", "program": "dft", "in_general": "The crystal is relaxed with density functional theory in a plane-wave PAW code, using revPBE+D3, with spin. That is revPBE, a GGA functional, with the D3(BJ) correction for dispersion forces. DFT starts from a learned potential's guess (PET-MAD or PET-OMat) where that lies near the starting structure, and from the starting structure too where the guess goes far. A few collinear magnetic orders are tried wherever a moment survives, and the relaxation keeps the starting symmetry unless such an order lowers it. All this is at 0 K, for perfectly ordered crystals, without zero-point energy, spin–orbit coupling or a Hubbard U."}, "values": {"volume_Å3_per_atom": 17.38, "density_g_per_cm3": 11.09, "formation_energy_eV_per_atom": -0.269, "band_gap_eV": 0.0, "magnetic_order": "none"}, "structure": {"cell": {"a": 5.93}, "sites": [["Os", "4a", 0, 0, 0], ["Se", "8c", 0.3778, 0.3778, 0.3778]], "relaxed_in": "revPBE+D3", "starting_structure": "a measured one from the Crystallography Open Database", "before_relaxation": {"space_group": "Pa-3", "cell": {"a": 5.946}, "sites": [["Os", "4a", 0, 0, 0], ["Se", "8c", 0.382, 0.382, 0.382]]}}, "measured": ["Measured at an unlisted temperature: a = 5.946 Å (Stassen and Heyding, Canadian Journal of Chemistry, 1968; COD 9012407). The relaxed volume is 0.8% smaller. In the measured cell, the relaxed fractional coordinates put every atom within 0.05 Å of its measured place. One Se atom's nearest Se in the measured crystal lies at 2.43 Å, and in the relaxed one those two lie 2.51 Å apart. Either the calculation or the measurement may be at fault, since published coordinates are often much less sure than the cell."], "notes_on_the_results": {"notes": ["Relaxed OsSe₂: space group Pa-3, 12 atoms in the primitive cell, 17.38 Å³ per atom, 11.09 g/cm³", "Neighbours: Os has 6 Se at 2.46 Å [OsSe₆ octahedron, angles 85 to 95°]. Se has 3 Os at 2.46 Å and 1 Se at 2.51 Å.", "Formation energy: −0.269 eV per atom, from hcp Os (space group P6_3/mmc) and trigonal Se (space group P3_121).", "Magnetism: no moments. No lower state came from starting with parallel spins.", "Band gap (revPBE+D3): none, as the valence and conduction bands overlap, by at least 0.21 eV. The density of states at the Fermi level, averaged over about 0.1 eV, is 0.04 per eV per atom."]}, "run_times": {"this_calculation": ["revPBE+D3 single point, 5 runs (12 atoms): from 7 s (54 k-points, spin-polarised) to 11 s (250 k-points, spin-polarised, light settings) on 4 vCPUs (AMD EPYC), summing to 44 s.", "revPBE+D3 relaxation (12 atoms, 250 k-points, 5 steps): 15 s on 4 vCPUs (AMD EPYC).", "revPBE+D3 single point with band energies, 2 runs (12 atoms, 250 k-points): 8 s (bands at 9 k-points) and 14 s (bands at 69 k-points) on 4 vCPUs (AMD EPYC).", "revPBE+D3 single point with band energies (12 atoms, 250 k-points, bands at 196 k-points): 8 s on 16 vCPUs (AMD EPYC).", "s-dftd3, D3 dispersion energies at several volumes (12 atoms): 1 s on 4 vCPUs (AMD EPYC).", "Together these used 7.6 vCPU-minutes."]}}